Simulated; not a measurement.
{"formula": "RbCaLaCl6", "space_group": "P-31c", "property": "refractive index and optical absorption", "method": {"name": "r²SCAN+rVV10 by independent particles, moved to HSE06's gap, without excitons, local fields, phonons or spin–orbit coupling", "program": "dft", "known_error": "In our tests on 54 crystals with direct gaps over 1.2 eV, it missed the refractive index measured below the gap by 3% on average, while Abbe numbers were about a quarter too high, and absorption near the edge was often only half the measured."}, "notes": ["r²SCAN+rVV10 misplaces the f levels of La, so the transitions from or to them are unreliable.", "The onsets rest on HSE06's gap, which is too narrow in such halides, and leave out excitons, which lower a real edge and so take back part of that error. In our tests on five, that gap lay from 1.5 eV under the measured edge of absorption to 0.3 above it.", "Coordinates of k are in the reciprocal axes of the conventional cell.", "The remaining notes are on the crystal's structure and ground state.", "The gap of a halide in r²SCAN+rVV10 is typically 25 to 35% too narrow, by our tests."], "caution": "Some of these results are doubtful; see the notes after them.", "structure": {"cell": {"a": 7.283, "c": 13.243}, "sites": [["Rb", "2b", 0, 0, 0], ["Ca", "2c", "1/3", "2/3", 0.25], ["La", "2d", "2/3", "1/3", 0.25], ["Cl", "12i", 0.0067, 0.3775, 0.1338]], "relaxed_in": "r²SCAN+rVV10", "starting_structure": "a calculated one from the Alexandria database"}, "values": {"refractive_index_at_long_wavelengths": 1.6, "electronic_permittivity": 2.57, "refractive_index_at_589_nm": 1.62, "refractive_index_at_589_nm_by_polarisation": {"across c": 1.63, "along c": 1.61}, "birefringence_at_long_wavelengths": 0.02, "birefringence_at_589_nm": 0.021, "abbe_number": 48, "onset_of_direct_absorption_at_1_per_μm_eV": 6.82, "onset_above_band_gap_eV": 0.07, "onset_of_direct_absorption_at_10_per_μm_eV": 6.89, "direct_absorption_at_589_nm_per_μm": 0, "efficiency_of_an_ideal_solar_cell_0.5_μm_thick_by_direct_absorption_percent": 0.0}, "ground_state": {"method": "r²SCAN+rVV10", "program": "dft", "energy_above_hull_meV_per_atom": 74, "magnetic_order": "none"}, "notes_on_the_results": {"notes": ["Every transition is moved up by 1.47 eV, which makes the least direct gap 6.79 eV, as in HSE06. The band gap in HSE06 is 6.76 eV, and without phonons nothing is absorbed between the two.", "The transition across r²SCAN+rVV10's least direct gap, at a point near k = (0.28, 0, 0), is forbidden or nearly so: its Kane energy 2|p|²/m is under 0.01 eV. The first transition at that point whose mean Kane energy is 1 eV or more lies 0.97 eV higher.", "The polarisations' onsets lie close together: their spread, from where one reaches 1 per μm to where all do, is 0.01 eV.", "Up to 14 eV, the mean ε₂, smoothed by 0.1 eV, has peaks of 1.0 at 7.1 eV, 3.3 at 8.0 eV, 3.5 at 9.2 eV and 4.3 at 9.9 eV.", "Spin–orbit coupling, which is left out, narrows the band gap by 0.08 eV, and may move the onsets by as much."]}, "run_times": {"this_property": ["HSE06 single point with band energies (18 atoms, 12 k-points, bands at 4 k-points): 28 s on 16 vCPUs (AMD EPYC).", "r²SCAN+rVV10 single point with independent-particle optics (18 atoms, 48 k-points, 210 bands, k·p interpolation between the k-points): 90 s on 4 vCPUs (AMD EPYC).", "r²SCAN+rVV10 single point with independent-particle optics (18 atoms, 48 k-points, 1 k-point for the optics, 90 empty bands): 80 s on 4 vCPUs (Intel Xeon).", "Together these used 19 vCPU-minutes."]}}